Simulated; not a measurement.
{"formula": "RbKEu2Bi2", "space_group": "P4mm", "property": "magnetic ground state among collinear orders", "method": {"name": "r²SCAN+rVV10", "program": "dft", "known_error": "On compounds whose moments are Eu's in our tests, it told rightly whether a magnet has a net moment or is an antiferromagnet in 40 of 65, gave a net moment to 25 of the 51 antiferromagnets, and gave moments to all 6 that have no magnetic order. Its competing phases and elements may have used any of our builds. Put on one zero, their energies agreed within 0.13 meV per atom in nine of ten, but about one magnetic run in fifty ended in another state."}, "notes": ["The moments are spins alone, and a site's is that within a sphere whose radius is about 0.4 of its atom's shortest bond.", "A label such as Bi1 counts that element's sites, in the structure's order.", "The values with spin–orbit coupling rest on a further run, with no atom moved and the spins started along c. All the others leave it out.", "r²SCAN can make the volume of a compound of divalent Eu 5% too small.", "r²SCAN puts europium's filled 4f states too high, so the real gap may be much wider than r²SCAN's.", "With spin–orbit coupling a gap in r²SCAN+rVV10 is usually too narrow, so it needn't be nearer the real one than the gap without."], "caution": "Some of these results are doubtful; see the notes after them.", "structure": {"cell": {"a": 5.51, "c": 8.652}, "sites": [["Rb", "1a", 0, 0, 0], ["K", "1b", 0.5, 0.5, 0.2622], ["Eu", "2c", 0.5, 0, 0.632], ["Bi", "1a", 0, 0, 0.4209], ["Bi", "1b", 0.5, 0.5, 0.8456]], "relaxed_in": "r²SCAN+rVV10", "starting_structure": "a calculated one from the Open Quantum Materials Database"}, "values": {"magnetic_order": "ferromagnetic", "kind_of_order_is_decided_in_this_method": false, "net_moment_μB_per_formula_unit": 14.0, "magnetisation_T": 0.62, "site_moments_μB": {"Eu": 6.93, "Bi1": -0.07, "Bi2": -0.07}, "with_spin_orbit": {"sizes_of_spin_moments_μB": {"Eu": 6.9}, "net_spin_moment_μB_per_formula_unit": 13.97}, "without_it_on_the_same_k_points": {"sizes_of_spin_moments_μB": {"Eu": 6.93}, "net_spin_moment_μB_per_formula_unit": 14.0}, "list_of_orders": [{"order": "parallel spins", "energy_meV_per_magnetic_atom": 0}, {"order": "spins opposed in none of the Eu–Eu pairs at 3.90 Å, none at 5.51 Å and all at 8.65 Å", "energy_meV_per_magnetic_atom": 0.2}, {"order": "spins opposed in half of the Eu–Eu pairs at 3.90 Å, all at 5.51 Å and all at 8.65 Å", "energy_meV_per_magnetic_atom": 2.8}, {"order": "spins opposed in half of the Eu–Eu pairs at 3.90 Å, all at 5.51 Å and none at 8.65 Å", "energy_meV_per_magnetic_atom": 3.0}, {"order": "spins opposed in all of the Eu–Eu pairs at 3.90 Å, none at 5.51 Å and all at 8.65 Å", "energy_meV_per_magnetic_atom": 16.5}]}, "ground_state": {"method": "r²SCAN+rVV10", "program": "dft", "energy_above_hull_meV_per_atom": 42}, "notes_on_the_results": {"notes": ["By their coarse meshes of k-points, the list's energies can be several meV off.", "The magnetic order is undecided, since the lowest states are too close to rank with confidence. One of them has opposed spins and no net moment, and the values are for another.", "This is the lowest state found from nine collinear starts. The list's distances and energies, per Eu, are from rougher runs with fewer k-points, on the structure relaxed from parallel spins. With the full k-points, and relaxed only where that promised a gain, the best other state lies 0.4 meV per Eu higher. The gap depends on the order: in r²SCAN+rVV10 and on the same k-points, another state, with opposed spins and no net moment, has a gap that is 0.10 eV wider. The list leaves out further states, from +3.1 up."]}}